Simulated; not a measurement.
{"formula": "Mg14CoAlO16", "space_group": "Pmmm", "property": "Bader charges", "method": {"name": "r²SCAN+U (U = 2.3 eV on Co), with Bader's analysis of the density", "program": "our DFT code", "known_error": "In our tests on over 100 crystals, our DFT code's and VASP's mean charges of an element differed by 0.01 e in the median, and by about 0.3 e at most, in perchlorates, where our DFT code's match a calculation with all the electrons."}, "notes": ["Sites are numbered by element in the order of the structure's list, and are given only where an element's atoms differ by 0.05 e or more.", "A Bader charge is not an oxidation state: in a salt it's usually smaller, and in an alloy it also counts how the atoms share the space.", "Our own script averages the atoms' charges, and gives any maximum of the density on a bond between two like atoms of a non-metal or metalloid to those atoms.", "The remaining notes are on the crystal's structure and ground state.", "In our tests on oxides, the gap in r²SCAN with a U missed measured ones by 0.5 eV on average, and was about as often too wide as too narrow.", "r²SCAN+U can choose the wrong magnetic order, or give one to a crystal that really has none."], "caution": "The crystal's structure or ground state is in some doubt; see the notes after the results.", "structure": {"cell": {"a": 4.193, "b": 8.397, "c": 8.416}, "sites": [["Mg", "1a", 0, 0, 0], ["Mg", "1c", 0, 0, 0.5], ["Mg", "2o", 0.5, 0.2537, 0], ["Mg", "2p", 0.5, 0.2504, 0.5], ["Mg", "2s", 0.5, 0, 0.2479], ["Mg", "2t", 0.5, 0.5, 0.2434], ["Mg", "4u", 0, 0.2522, 0.2448], ["Co", "1e", 0, 0.5, 0], ["Al", "1g", 0, 0.5, 0.5], ["O", "1b", 0.5, 0, 0], ["O", "1d", 0.5, 0, 0.5], ["O", "1f", 0.5, 0.5, 0], ["O", "1h", 0.5, 0.5, 0.5], ["O", "2m", 0, 0.2384, 0], ["O", "2n", 0, 0.2644, 0.5], ["O", "2q", 0, 0, 0.2559], ["O", "2r", 0, 0.5, 0.2811], ["O", "4v", 0.5, 0.2512, 0.2511]], "relaxed_in": "r²SCAN+U (U = 2.3 eV on Co)", "starting_structure": "a calculated one from the Materials Project"}, "values": {"mean_charges_e": {"Mg": 1.74, "Co": 0.68, "Al": 2.57, "O": -1.73}, "charges_of_unlike_sites_e": {"O1": -1.74, "O2": -1.74, "O3": -1.64, "O4": -1.75, "O5": -1.7, "O6": -1.75, "O7": -1.74, "O8": -1.73, "O9": -1.74}, "mean_basin_volumes_Å3": {"Mg": 4.5, "Co": 11.0, "Al": 3.3, "O": 13.7}}, "ground_state": {"method": "r²SCAN+U", "program": "our DFT code", "energy_above_hull_meV_per_atom": 62, "magnetic_order": "antiferromagnetic"}, "notes_on_the_results": {"notes": ["The remaining notes are on the crystal's structure and ground state.", "The lowest calculated mixture of competing phases rests on the fitted energy of Co, with which that metal's compounds are usually off by 0.1 eV for each of its atoms, and seldom by over 0.3. Alloys and other metal-rich compounds of Co are left out in r²SCAN+U, and one of them might lower the mixture."]}, "run_times": {"this_property": ["Our DFT code, r²SCAN+U single point with Bader charges (64 atoms, 96 k-points, spin-polarised): 74 s on 16 vCPUs (AMD EPYC)."]}}